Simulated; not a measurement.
{"formula": "C12H7FeNO3S3", "space_group": "P2_1", "property": "electric field gradients and quadrupole couplings", "method": {"name": "r²SCAN+rVV10", "program": "dft", "known_error": "In our tests on 74 crystals, 83 quadrupole couplings of various elements lay typically 10% from the measured ones, and within 25% four times in five, though small ones can be far off."}, "notes": ["The gradients are for atoms at rest. Vzz is the tensor's principal value of largest size. A coupling is the size of eQVzz/h, for the isotope's tabulated quadrupole moment Q (Stone, IAEA, INDC(NDS)-0833, 2021). A site's number counts its element's sites in the structure's order.", "Our tests had no ²H, and no ¹⁴N in a molecule. Where water or a CH₃, NH₃ or NH₄ group turns, a measured coupling is an average, and can be far smaller."], "caution": "Some of these results are doubtful; see the notes after them.", "values": {"sites": {"N": {"Vzz_1e21_V_per_m2": 3.34, "asymmetry": 0.58, "Vzz_axis": "at 30° to its shortest bond (to C)", "isotope": "14N", "quadrupole_coupling_size_MHz": 1.65, "highest_NQR_line_MHz": 1.48}, "H1": {"Vzz_1e21_V_per_m2": 2.91, "asymmetry": 0.06, "isotope": "2H", "quadrupole_coupling_size_MHz": 0.201, "highest_NQR_line_MHz": 0.154}, "H2": {"Vzz_1e21_V_per_m2": 2.92, "asymmetry": 0.08, "isotope": "2H", "quadrupole_coupling_size_MHz": 0.202, "highest_NQR_line_MHz": 0.155}, "H3": {"Vzz_1e21_V_per_m2": 2.74, "asymmetry": 0.04, "isotope": "2H", "quadrupole_coupling_size_MHz": 0.189, "highest_NQR_line_MHz": 0.144}, "H4": {"Vzz_1e21_V_per_m2": 2.74, "asymmetry": 0.04, "isotope": "2H", "quadrupole_coupling_size_MHz": 0.189, "highest_NQR_line_MHz": 0.144}, "H5": {"Vzz_1e21_V_per_m2": 2.92, "asymmetry": 0.06, "isotope": "2H", "quadrupole_coupling_size_MHz": 0.202, "highest_NQR_line_MHz": 0.155}, "H6": {"Vzz_1e21_V_per_m2": 2.91, "asymmetry": 0.06, "isotope": "2H", "quadrupole_coupling_size_MHz": 0.201, "highest_NQR_line_MHz": 0.154}, "H7": {"Vzz_1e21_V_per_m2": 2.82, "asymmetry": 0.04, "isotope": "2H", "quadrupole_coupling_size_MHz": 0.195, "highest_NQR_line_MHz": 0.148}, "Fe": {"Vzz_1e21_V_per_m2": 6.78, "asymmetry": 0.47}, "C1": {"Vzz_1e21_V_per_m2": -2.45, "asymmetry": 0.18}, "C2": {"Vzz_1e21_V_per_m2": 2.36, "asymmetry": 0.37}, "C3": {"Vzz_1e21_V_per_m2": -1.45, "asymmetry": 0.66}, "C4": {"Vzz_1e21_V_per_m2": -1.09, "asymmetry": 0.38}, "C5": {"Vzz_1e21_V_per_m2": 2.93, "asymmetry": 0.05}, "C6": {"Vzz_1e21_V_per_m2": -2.29, "asymmetry": 0.1}, "C7": {"Vzz_1e21_V_per_m2": 2.98, "asymmetry": 0.03}, "C8": {"Vzz_1e21_V_per_m2": 2.56, "asymmetry": 0.36}, "C9": {"Vzz_1e21_V_per_m2": 2.93, "asymmetry": 0.02}, "C10": {"Vzz_1e21_V_per_m2": -6.49, "asymmetry": 0.16}, "C11": {"Vzz_1e21_V_per_m2": -6.49, "asymmetry": 0.18}, "C12": {"Vzz_1e21_V_per_m2": -6.35, "asymmetry": 0.14}, "O1": {"Vzz_1e21_V_per_m2": 1.75, "asymmetry": 0.43, "isotope": "17O", "quadrupole_coupling_size_MHz": 1.08, "highest_NQR_line_MHz": 0.314}, "O2": {"Vzz_1e21_V_per_m2": 1.1, "asymmetry": 0.84, "isotope": "17O", "quadrupole_coupling_size_MHz": 0.682, "highest_NQR_line_MHz": 0.185}, "O3": {"Vzz_1e21_V_per_m2": 1.93, "asymmetry": 0.45, "isotope": "17O", "quadrupole_coupling_size_MHz": 1.2, "highest_NQR_line_MHz": 0.346}, "S1": {"Vzz_1e21_V_per_m2": 14.6, "asymmetry": 0.82, "isotope": "33S", "quadrupole_coupling_size_MHz": 24.4, "highest_NQR_line_MHz": 13.5}, "S2": {"Vzz_1e21_V_per_m2": 17.9, "asymmetry": 0.91, "isotope": "33S", "quadrupole_coupling_size_MHz": 30.1, "highest_NQR_line_MHz": 17.0}, "S3": {"Vzz_1e21_V_per_m2": -22.2, "asymmetry": 0.8, "isotope": "33S", "quadrupole_coupling_size_MHz": 37.3, "highest_NQR_line_MHz": 20.5}}}, "structure": {"cell": {"a": 9.055, "b": 7.079, "c": 10.637, "beta": 96.07}, "sites": [["N", "2a", 0.0863, -0.0055, 0.37], ["H", "2a", 0.1121, 0.004, 0.8644], ["H", "2a", 0.1293, 0.5037, 0.2676], ["H", "2a", 0.2212, 0.3612, 0.053], ["H", "2a", 0.2155, 0.6132, 0.0565], ["H", "2a", 0.3476, 1.0038, 0.7656], ["H", "2a", 0.3464, 0.0021, 0.5347], ["H", "2a", 0.3901, 0.4935, 0.0725], ["Fe", "2a", 0.2335, 0.9917, 0.2484], ["C", "2a", 0.0266, 0.4992, 0.4416], ["C", "2a", 0.0263, 0.5014, 0.3107], ["C", "2a", 0.0595, 0.4955, 0.6722], ["C", "2a", 0.1036, 0.4937, 0.8024], ["C", "2a", 0.1097, 0.0023, 0.7625], ["C", "2a", 0.1069, 0.9978, 0.5009], ["C", "2a", 0.2427, 1.0021, 0.7064], ["C", "2a", 0.2427, 0.0004, 0.5765], ["C", "2a", 0.2765, 0.4905, 0.0276], ["C", "2a", 0.3299, 0.1951, 0.3054], ["C", "2a", 0.3472, 0.8174, 0.3281], ["C", "2a", 0.3286, -0.023, 0.1145], ["O", "2a", 0.4029, 0.3217, 0.3401], ["O", "2a", 0.3818, -0.0323, 0.0209], ["O", "2a", 0.4316, 0.714, 0.3785], ["S", "2a", 0.0382, 0.9884, 0.1073], ["S", "2a", 0.179, 0.4986, 0.5549], ["S", "2a", 0.2896, 0.4971, 0.8601]], "relaxed_in": "r²SCAN+rVV10", "starting_structure": "a measured one from the Crystallography Open Database"}, "ground_state": {"method": "r²SCAN+rVV10", "program": "dft", "energy_above_hull_meV_per_atom": 288, "magnetic_order": "none"}, "notes_on_the_results": {"notes": ["By Löwdin's projections, N's p orbital along the axis of Vzz holds 1.15 electrons, and the two across it 1.40 each on average. These counts move charge from anions to cations, so they compare only between sites with like neighbours, and to about 0.03 electron. In our tests such counts followed large changes of a gradient, but not always those of about 10%.", "Where the asymmetry is near 1, Vzz's sign and axis say little.", "The remaining notes are on the crystal's structure and ground state.", "The crystal's relaxation moved far from the starting structure.", "Its volume ends 7% smaller than in the measured structure from which it began. The calculation leaves out thermal and zero-point expansion.", "In our tests on crystals of molecules, so narrow a gap in r²SCAN+rVV10 was typically 40 to 50% narrower than HSE06's."]}, "run_times": {"this_property": ["r²SCAN+rVV10 single point with electric field gradients (54 atoms, 60 k-points): 40 s on 16 vCPUs (AMD EPYC).", "r²SCAN+rVV10 single point (54 atoms, 60 k-points): 58 s on 16 vCPUs (AMD EPYC).", "Together these used 26 vCPU-minutes."]}}